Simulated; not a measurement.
{"formula": "LaAg2PuO2Te2", "space_group": "P4mm", "property": "magnetic ground state among collinear orders", "method": {"name": "r²SCAN", "program": "dft", "known_error": "On compounds of Ce, Yb and the actinides in our tests, it told rightly whether a magnet has a net moment or is an antiferromagnet in 29 of 41, and gave moments to 30 of 43 that have no magnetic order."}, "notes": ["The moments are spins alone, and a site's is that within a sphere whose radius is about 0.4 of its atom's shortest bond.", "The values with spin–orbit coupling rest on a further run, with no atom moved and the spins started along c. All the others leave it out. A small change in an actinide's spin doesn't show that the coupling matters little.", "A partly filled 5f shell has several states in r²SCAN, and a calculation can end in one that is up to 0.1 eV per atom above the lowest, with another gap and another ranking of the magnetic orders.", "The moments on plutonium are the spins alone, without the orbital moment, which opposes the spin and is usually as large or larger. The real moments on plutonium, and their order, may be quite different, or they may vanish. With five 5f electrons plutonium's real moment is about 1 μB at most, and with six it is zero, so a larger spin here doesn't mean a larger real moment.", "The fillings of the 5f orbitals in these states weren't compared, so some of the difference between them may not be a coupling of the spins.", "r²SCAN puts the filled 5f levels of plutonium too high and the empty ones too low, so the real gap may be much wider than r²SCAN's."], "caution": "Some of these results are doubtful; see the notes after them.", "values": {"magnetic_order": "antiferromagnetic", "kind_of_order_is_decided_in_this_method": true, "net_moment_μB_per_formula_unit": 0.0, "site_moments_μB": {"Pu": [4.38, -4.38], "O": [0.03, -0.03, 0.0]}, "with_spin_orbit": {"sizes_of_spin_moments_μB": {"Pu": 4.19}}, "without_it_on_the_same_k_points": {"sizes_of_spin_moments_μB": {"Pu": 4.38}}, "list_of_orders_from_another_structure_or_filling": [{"order": "the ground state's order (spins opposed in 3/4 of the Pu–Pu pairs at 4.19 Å and half at 9.96 Å)", "energy_meV_per_magnetic_atom": -183}, {"order": "spins opposed in half of the Pu–Pu pairs at 4.19 Å and all at 9.96 Å", "energy_meV_per_magnetic_atom": -140}, {"order": "spins opposed in half of the Pu–Pu pairs at 4.19 Å and half at 9.96 Å", "energy_meV_per_magnetic_atom": -140}, {"order": "spins opposed in half of the Pu–Pu pairs at 4.19 Å and none at 9.96 Å", "energy_meV_per_magnetic_atom": -139}, {"order": "spins opposed in all of the Pu–Pu pairs at 4.19 Å and none at 9.96 Å", "energy_meV_per_magnetic_atom": -125}, {"order": "parallel spins", "energy_meV_per_magnetic_atom": 0}]}, "structure": {"cell": {"a": 4.178, "c": 10.01}, "sites": [["Ag", "2c", 0.5, 0, 0], ["La", "1a", 0, 0, 0.3875], ["Pu", "1b", 0.5, 0.5, 0.6194], ["O", "2c", 0.5, 0, 0.5077], ["Te", "1a", 0, 0, 0.7997], ["Te", "1b", 0.5, 0.5, 0.2023]], "relaxed_in": "r²SCAN", "starting_structure": "a calculated one from the Open Quantum Materials Database"}, "ground_state": {"method": "r²SCAN", "program": "dft", "energy_above_hull_meV_per_atom": 10}, "notes_on_the_results": {"notes": ["By their coarse meshes of k-points, the list's energies can be several meV off.", "Spins are opposed in 3/4 of the Pu–Pu pairs at 4.18 Å and in half at 5.91 Å.", "This is the lowest state found from 12 collinear starts. The list's distances and energies, per Pu, are from rougher runs with fewer k-points, on the structure to which parallel spins first relaxed. With the two compared states relaxed and with the full k-points, this state lies 27 meV per Pu below parallel spins. The list leaves out further states, from −125 up. In the list, the state at 0 is a metal.", "Parallel spins gain 195 meV per Pu on leaving the crystal's symmetry, under which the electrons share a degenerate level's orbitals equally. That comes from filling some of those orbitals rather than others, together with the distortion, and mostly from the filling if the atoms hardly move. The comparison of the orders allows for it.", "Spin–orbit coupling, which the search of orders leaves out, splits an f shell's levels by itself, so the real crystal may gain nothing by distorting.", "In its magnetic order, a distortion shifts atoms by up to 0.03 Å, which is averaged out in the structure that is given. Before that averaging, Pu has 4 O (1 at 2.35, 2 at 2.37 and 1 at 2.39 Å).", "The list is from before parallel spins gained 195 meV per Pu, so its differences hold much of that gain, and aren't couplings of the spins.", "The ground state's band edges weren't searched for again with spin–orbit coupling, so its gap with that may be too wide."]}}